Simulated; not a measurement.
{"formula": "CePuH2I4", "space_group": "P-6m2", "property": "electric field gradients and quadrupole couplings", "method": {"name": "r²SCAN+rVV10", "program": "dft", "known_error": "In our tests on 74 crystals, none a known magnet or with a U, 83 quadrupole couplings lay typically 10% from the measured ones, but small ones can be far off, and in four salts with nearly degenerate d orbitals Fe's Mössbauer splittings were mostly 1.6 to 3 times too large."}, "notes": ["The gradients are for atoms at rest. Vzz is the tensor's principal value of largest size. A coupling is the size of eQVzz/h, for the isotope's tabulated quadrupole moment Q (Stone, IAEA, INDC(NDS)-0833, 2021). A site's number counts its element's sites in the structure's order.", "Spin–orbit coupling is left out, which can move the gradients at and beside Ce, Pu and I. In our tests it moved some heavy elements' by next to nothing, and Bi's in Bi₂Se₃ by over half.", "The gradients are those of the magnetic state, whose order, uneven filling of the orbitals or slight distortion can give a site a gradient or an asymmetry that the structure's symmetry forbids. Where it makes a site's atoms differ, the largest is given. An NQR line leaves out the hyperfine field of that order, which would split it.", "Our tests had no ²H.", "The remaining notes are on the crystal's structure and ground state.", "r²SCAN leaves the 4f electron of trivalent Ce at the Fermi level, which can make an insulator a metal. A partly filled 4f shell has several states in r²SCAN, and a calculation can end in one that is up to 0.1 eV per atom above the lowest.", "A partly filled 5f shell has several states in r²SCAN, and a calculation can end in one that is up to 0.1 eV per atom above the lowest, with another gap and another ranking of the magnetic orders.", "r²SCAN puts the filled 5f levels of plutonium too high and the empty ones too low, so the real gap may be much wider than r²SCAN's, as it was by 1.5 to 2 eV in our tests of three dioxides. Spin–orbit coupling, which is left out, splits the 5f bands of plutonium, and may change the band gap markedly.", "r²SCAN+rVV10 can choose the wrong magnetic order, or give one to a crystal that really has none."], "caution": "The crystal's structure or ground state is in some doubt; see the notes after the results.", "values": {"sites": {"Ce": {"Vzz_1e21_V_per_m2": null}, "Pu": {"Vzz_1e21_V_per_m2": null}, "H1": {"Vzz_1e21_V_per_m2": -0.36, "asymmetry": 0.01, "isotope": "2H", "quadrupole_coupling_size_MHz": 0.025, "highest_NQR_line_MHz": 0.019}, "H2": {"Vzz_1e21_V_per_m2": -0.36, "asymmetry": 0.0, "isotope": "2H", "quadrupole_coupling_size_MHz": 0.025, "highest_NQR_line_MHz": 0.019}, "I1": {"Vzz_1e21_V_per_m2": 7.69, "asymmetry": 0.2, "Vzz_axis": "along c", "isotope": "127I", "quadrupole_coupling_size_MHz": 128, "highest_NQR_line_MHz": 38.1}, "I2": {"Vzz_1e21_V_per_m2": 7.78, "asymmetry": 0.0, "Vzz_axis": "along c", "isotope": "127I", "quadrupole_coupling_size_MHz": 129, "highest_NQR_line_MHz": 38.8}}}, "structure": {"cell": {"a": 4.116, "c": 15.482}, "sites": [["Ce", "1a", 0, 0, 0], ["Pu", "1b", 0, 0, 0.5], ["H", "1c", "1/3", "2/3", 0], ["H", "1f", "2/3", "1/3", 0.5], ["I", "2h", "1/3", "2/3", 0.3622], ["I", "2i", "2/3", "1/3", 0.1409]], "relaxed_in": "r²SCAN+rVV10", "starting_structure": "a calculated one from the Open Quantum Materials Database"}, "ground_state": {"method": "r²SCAN+rVV10", "program": "dft", "energy_above_hull_meV_per_atom": 2, "magnetic_order": "antiferromagnetic", "kind_of_order_is_decided_in_this_method": false}, "notes_on_the_results": {"notes": ["In 10²¹ V/m², Vzz comes out as +6.33 (asymmetry 0.07) at Ce and −13.5 (asymmetry 0.11) at Pu. That isn't given as a value, since the f shell may be partly filled, and this calculation can't be relied on for which of its orbitals are filled.", "The remaining notes are on the crystal's structure and ground state.", "The ground state's moments on plutonium are the spins alone, without the orbital moments that spin–orbit coupling brings. The real moments on plutonium, and their order, may be quite different, or they may vanish.", "The magnetic order is undecided, since the states that were compared may fill their orbitals differently.", "In its magnetic order, a distortion shifts atoms by up to 0.01 Å, which is averaged out in the structure that is given."]}, "run_times": {"this_property": ["r²SCAN+rVV10 single point with electric field gradients, 3 runs (16 atoms, 100 k-points, spin-polarised): 4.3 to 32 min each on 16 vCPUs (Intel Xeon), summing to 55 min.", "r²SCAN+rVV10 single point (16 atoms, 100 k-points, spin-polarised): 36 min on 16 vCPUs (Intel Xeon).", "Together these used 24 vCPU-hours."]}}